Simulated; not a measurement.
{"step": "Hf(HCl)(NH2)(Cp)* → Hf(NH2)(Cp)* + HCl*", "abbreviations": {"Cp": "cyclopentadienyl, C5H5"}, "face": "HfN(100)", "about": "Part of a network of reactions for the thermal atomic layer deposition of HfN on itself. The slab was cut from the crystal at rev-vdW-DF2's lattice (a = 4.529 Å), and is 6.9 Å thick, with its lowest 50% of atoms held and Hf and N outermost. In rev-vdW-DF2 it had the lowest surface energy of 6 endings with the film's own formula, of 6 low-index faces that aren't polar, each in its smallest cell. In rev-vdW-DF2's tests of this slab with Cl, CO and an adatom, a finer k-mesh than the energies' moved an energy of adsorption by up to 0.02 eV (1.1%), a wider cell (where the site was the same) by 0.01 eV (0.6%), and more held layers by 0.07 eV (3.0%), where the percentages are of those energies' mean size. Its low work function can bring the program's warning of density in the vacuum, but 7.5 Å more vacuum moved the energies of NH₃, NH₂ and Br by at most 0.001 eV (0.1% of their binding). Vibrations are taken on a rigid slab, so by the reduced mass the stretch of a bond to one of its N, other than H's, can be a quarter or more too low.", "method": "Plane-wave PAW DFT in our DFT code. rev-vdW-DF2 made the structures and vibrations, from starts that learned potentials proposed, and r²SCAN+rVV10, optB88-vdW and RPBE are single points on those structures. optB88-vdW is close kin to rev-vdW-DF2, so their agreement shows little, and RPBE has no dispersion, so it binds large fragments too weakly. A star marks what is adsorbed. Each fragment is alone in its cell on a clean face, where a film that grows is crowded and rough. Energies are electronic, with no zero-point energy unless they say so. The slab is Hf40N40, with its lowest 40 atoms held, in a cell of 1.03 nm² by 25 Å, with a dipole correction. Its k-mesh is 2×2 shifted for structures and 3×3 for energies, which are extrapolated from a Gaussian smearing of 0.2 eV. Each energy had a search for lower electronic states. rev-vdW-DF2's also tested for a magnet, and the other methods have spin only where it found one. Wavenumbers are with the slab held still, so by the reduced mass the stretch of a bond to one of its atoms is too low, by up to about half where that atom is much the lighter. Reactants and products are each at their lowest found, and apart, from runs that aren't among those timed here. Atoms count as bonded within 1.22 times the sum of their covalent radii plus 0.1 Å, and hollows of different stacking aren't told apart.", "search": "The learned potential PET-MAD began 18 scans and 40 guesses with the bonds half made, and refined the lowest, which it also tried at 24 other places. Another learned potential climbed from 32 copies of the lowest tops. DFT tried 1 of the lowest paths, and a lower one may exist. Moves between sites and conformers are taken to be faster than the step. One calculator jumped between all these structures, which is the likely cause of any warning on its trajectory's energy.", "known_errors": ["Against 15 barriers of small molecules on Ru, Rh, Ir and NiAl, derived from measurements (three are those of functionals that match molecular beams, one of them RPBE), the mean absolute error was 0.41 eV (46% of the mean size) in rev-vdW-DF2, 0.50 (55%) in r²SCAN+rVV10, 0.35 (39%) in optB88-vdW and 0.16 (18%) in RPBE. On average rev-vdW-DF2 put the 7 from the gas 0.56 eV (77%) too low, the 5 splittings on the surface 0.29 eV (31%) too low and the 3 recombinations 0.28 eV (22%) too high. In rev-vdW-DF2, 29 differences between them of over 0.2 eV (0.87 on average) were 58% off, and 86% had the right sign. So rev-vdW-DF2 missed our pass mark (0.2 eV and 25%, with differences under 50% off and 85% right in sign). RPBE met it. Trends between faces are barely tested. No measured case had a halogen, a precursor or a large ligand, or was on Mo or a silicide.", "In all 26 whole reactions that were checked against tabulated enthalpies (of metal halides, carbonyls and RuO₄), all four methods put the way from the gaseous precursor to the film too far uphill, by a mean 1.6 to 1.9 eV a molecule (47% to 57% of the mean size). Their spread doesn't show this error, and how it's shared among the steps is unknown.", "A random 162 steps were searched again on PET-MAD alone, about three times as hard and from another seed. In rev-vdW-DF2 its top was over 0.1 eV lower (about 14% of a typical barrier) in 24, and that much higher in 11. Only 10 of the lower ones were converged saddles that lead to the products, and those were at most 0.5 eV lower.", "As a test of the program alone, VASP made r²SCAN+rVV10 single points on the same structures for 1099 steps of smaller fragments without spin. Its barriers differed from our DFT code's by a mean 0.004 eV (0.6% of their mean size), and by at most 0.03."], "outcome": "On the lowest proposed path DFT couldn't converge this step's saddle, so the barrier is only an estimate, which may be too high or too low. The top is no stationary point: DFT relaxed it with its reacting coordinates held where PET-MAD's path was highest, and with springs on any other bond within the adsorbate that was about to part. Its distances from the slab were held too, as a first relaxation slid away from that point or was otherwise unsound. ", "in_rev-vdW-DF2": {"apart": {"Hf(NH2)(Cp)*": "Hf to 4 Hf and 1 N; C to 1 Hf; N to 1 Hf"}, "along_the_path": {"top": {"eV_against_the_top_on_the_structures_mesh": 0.0, "parting_Hf1–Cl12_Å": 2.97, "bonded": "Hf to 4 Hf and 1 N; C to 1 Hf; H to 1 Hf; N to 1 Hf"}}, "at_the_top": {"bonds_to_the_slab_Å": {"Hf1–N(s)": [2.14], "Hf1–Hf(s)": [3.08, 3.13, 3.2, 3.31], "C6–Hf(s)": [2.65], "H7–Hf(s)": [2.33], "N14–Hf(s)": [2.27]}, "own_bonds_Å": {"Hf1–C2": 2.59, "Hf1–C4": 2.51, "C2–C4": 1.41, "Hf1–C6": 2.4, "C4–C6": 1.45, "Hf1–C8": 2.43, "C6–C8": 1.45, "Hf1–C10": 2.55, "C2–C10": 1.42, "C8–C10": 1.43, "Hf1–Cl12": 2.97, "Cl12–H13": 1.37, "Hf1–N14": 2.21}, "bader_charge_e": -0.26, "bader_charges_e": {"Hf1": 1.46, "C2": -0.12, "C4": -0.17, "C6": -0.35, "C8": -0.2, "C10": -0.14, "Cl12": -0.39, "N14": -1.32}, "work_function_eV": {"clean": 2.87, "with_it": 2.86}, "d_band_centre_of_the_bonded_atoms_when_clean_eV": 1.44, "largest_move_of_a_slab_atom_Å": 0.13, "wavenumbers_cm-1": "93i 41 50 59 62 94 106 127 144 182 236 248 296 311 357 403 455 505 577 585 625 658 701 716 767 783 817 853 870 936 974 1025 1049 1081 1206 1282 1338 1399 1399 1470 1975 2906 3116 3125 3134 3146 3345 3424", "structure_Å": "Hf1 0.00 0.00 2.12; C2 1.00 -0.45 4.46; H3 0.89 0.27 5.26; C4 2.04 -0.45 3.50; H5 2.90 0.22 3.48; C6 1.78 -1.54 2.57; H7 2.60 -2.06 2.04; C8 0.56 -2.19 3.01; H9 0.19 -3.14 2.64; C10 0.11 -1.51 4.17; H11 -0.80 -1.74 4.73; Cl12 0.09 2.65 3.44; H13 -0.62 3.15 4.50; N14 -2.11 0.63 2.24; H15 -2.31 1.46 2.81; H16 -2.79 -0.08 2.49; Hf(s) -2.12 0.87 -0.02; Hf(s) -1.08 -2.25 -0.06; Hf(s) 1.00 1.92 -0.07; Hf(s) 2.02 -1.20 -0.05; N(s) -0.06 -0.16 -0.01"}}, "notes": ["Hf(HCl)(NH2)(Cp)* has no energy, as it relaxed to Hf(NH2)CpCl* + H*.", "HCl* has no energy, as it relaxed to Cl* + H*."], "run_times": ["a search for a fragment's poses with the learned potential PET-MAD (96 atoms): 754 s on 16 vCPUs (Intel Xeon).", "a search for a step's saddles with the learned potential PET-MAD (96 atoms): 1,237 s on 16 vCPUs (AMD EPYC).", "rev-vdW-DF2 search for a saddle and its ends in our DFT code, with the learned potential PET-MAD choosing the steps, 2 runs (96 atoms): 488 to 4,848 s each on 16 vCPUs (Intel Xeon).", "rev-vdW-DF2 relaxation of a slab in our DFT code (80 atoms): 41 s on 16 vCPUs (AMD EPYC).", "rev-vdW-DF2 single point on a slab in our DFT code, with a search for lower electronic states, 3 runs (80 to 96 atoms): 50 to 835 s each on 16 vCPUs (AMD EPYC, Intel Xeon).", "r²SCAN+rVV10 single point on a slab in our DFT code, with a search for lower electronic states, 2 runs (80 to 96 atoms): 185 to 428 s each on 16 vCPUs (AMD EPYC, Intel Xeon).", "optB88-vdW single point on a slab in our DFT code, with a search for lower electronic states, 2 runs (80 to 96 atoms): 68 to 87 s each on 16 vCPUs (AMD EPYC).", "RPBE single point on a slab in our DFT code, with a search for lower electronic states, 2 runs (80 to 96 atoms): 60 to 70 s each on 16 vCPUs (AMD EPYC).", "searches for saddles and their ends with a learned potential, and not DFT (96 atoms): 37 s on one shared H100.", "rev-vdW-DF2 relaxation of a held top in our DFT code, with the learned potential PET-MAD choosing the steps (96 atoms): 260 s on 16 vCPUs (Intel Xeon).", "rev-vdW-DF2 force constants of an adsorbate by finite differences in our DFT code, 3 runs (96 atoms): 470 to 962 s each on 16 vCPUs (AMD EPYC, Intel Xeon)."]}